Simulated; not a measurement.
{"formula": "PrRu2P2", "space_group": "I4/mmm", "property": "phonon spectrum", "method": {"name": "harmonic phonons by finite displacements in r²SCAN", "program": "Our DFT code for the forces and phonopy 4.13 for the interpolation, with our own scripts for the force constants and sums", "known_error": "In our tests on crystals that r²SCAN makes metals without moments, the entropy at 298 K was typically 2% from the measured one and at worst 13% too low (13 crystals), the highest optical frequency at Γ, without any longitudinal shift, typically 4% and at worst 14% (14), and the zone's boundary wasn't tested."}, "notes": ["The force constants are from frozen waves at 10 distinct wavevectors, on a superlattice that is at least 11 Å across.", "The electrons are smeared by 0.15 eV, which weakens any anomaly that comes from the Fermi surface.", "The sums over the modes are given whether or not the crystal survives to each temperature, and leave out anharmonicity, thermal expansion and the electrons' part.", "The sums also lack the part of the 4f electrons that are held in the core.", "The k-points can move a metal's low modes far: in our tests a denser mesh raised one by half in one metal, and made a large imaginary one real in another.", "An instability that the Fermi surface causes between the calculated wavevectors could be missed, as could a weak one to a uniform strain.", "The Debye temperature is that of a Debye spectrum with the same mean frequency, and can lie far from the usual one, which rests on the sound waves.", "The dispersion's lines are in the reciprocal axes of the conventional cell, and run from Γ up to the wave that doubles the primitive cell. A point with * is interpolated, which is least sure for the lowest branches, and can make a real mode imaginary.", "Wavevectors q are in the reciprocal axes of the conventional cell.", "Our tests of these vibrations against measurement had no crystal with a partly filled 4f shell in the core.", "The remaining notes are on the crystal's structure and ground state.", "Pr is calculated as trivalent, with its 4f electrons held in the core, so their moment and levels are left out. Its PAW file is pslibrary's, regenerated with an added f projector that was set by agreement with VASP."], "values": {"has_imaginary_modes": false, "highest_frequency_cm-1": 402, "optical_frequencies_at_gamma_cm-1": [91, 91, 139, 157, 221, 221, 318, 337, 337, 361, 361, 392], "frequencies_at_zone_boundary_cm-1": {"q = (1/2, 0, 1/2)": [37, 84, 102, 104, 123, 168, 175, 225, 225, 314, 338, 341, 350, 362, 378], "q = (0, 0, 1)": [56, 56, 78, 78, 81, 106, 168, 224, 224, 325, 325, 356, 365, 365, 369], "q = (1/2, 1/2, 0)": [64, 76, 98, 100, 115, 172, 176, 202, 210, 327, 346, 349, 354, 397, 402]}, "dispersion_cm-1": {"(ζ, 0, 0)": {"ζ = 0": [0, 0, 0, 91, 91, 139, 157, 221, 221, 318, 337, 337, 361, 361, 392], "ζ = 1/4*": [34, 67, 90, 117, 117, 128, 164, 207, 240, 317, 341, 349, 355, 356, 374], "ζ = 1/2": [56, 76, 84, 108, 126, 168, 175, 223, 227, 314, 339, 345, 349, 363, 377], "ζ = 3/4*": [51, 80, 96, 105, 106, 107, 169, 210, 243, 319, 331, 343, 357, 367, 368], "ζ = 1": [56, 56, 78, 78, 81, 106, 168, 224, 224, 325, 325, 356, 365, 365, 369]}, "(ζ, ζ, 0)": {"ζ = 0": [0, 0, 0, 91, 91, 139, 157, 221, 221, 318, 337, 337, 361, 361, 392], "ζ = 1/8*": [29, 50, 78, 87, 120, 133, 152, 222, 227, 315, 338, 347, 356, 359, 380], "ζ = 1/4": [53, 74, 91, 99, 120, 151, 181, 218, 228, 315, 341, 345, 355, 359, 385], "ζ = 3/8*": [65, 70, 100, 106, 110, 164, 198, 206, 208, 322, 346, 347, 350, 383, 398], "ζ = 1/2": [64, 76, 98, 100, 115, 172, 176, 202, 210, 327, 346, 349, 354, 397, 402]}, "(0, 0, ζ)": {"ζ = 0": [0, 0, 0, 91, 91, 139, 157, 221, 221, 318, 337, 337, 361, 361, 392], "ζ = 1/4*": [20, 20, 26, 90, 90, 135, 159, 221, 221, 320, 334, 334, 362, 362, 389], "ζ = 1/2": [38, 38, 51, 87, 87, 125, 162, 222, 222, 329, 330, 330, 363, 363, 384], "ζ = 3/4*": [51, 51, 71, 82, 82, 113, 166, 223, 223, 326, 326, 344, 365, 365, 376], "ζ = 1": [56, 56, 78, 78, 81, 106, 168, 224, 224, 325, 325, 356, 365, 365, 369]}}, "density_of_states": {"bin_width_cm-1": 25, "percent_of_modes": [0, 4, 6, 12, 11, 2, 6, 5, 9, 4, 0, 0, 6, 14, 13, 6, 0]}, "mean_frequency_cm-1": 220, "mean_frequency_by_element_cm-1": {"Pr": 95, "Ru": 189, "P": 313}, "debye_temperature_of_the_mean_frequency_K": 422, "widest_gap_cm-1": 68, "branch_groups": [{"branches": 9, "range_cm-1": [0, 244], "kinetic_energy_percent": {"Ru": 53, "Pr": 33, "P": 14}}, {"branches": 6, "range_cm-1": [312, 402], "kinetic_energy_percent": {"P": 79, "Ru": 20}}], "zero_point_energy_meV_per_atom": 40.9, "vibrational_free_energy_meV_per_atom": {"50 K": 40, "100 K": 37, "200 K": 21, "298 K": -5, "600 K": -126, "1000 K": -344}, "vibrational_entropy_J_per_K_mol_atoms": {"50 K": 3.4, "100 K": 9.7, "200 K": 21.1, "298 K": 29.5, "600 K": 45.9, "1000 K": 58.4}, "isochoric_heat_capacity_J_per_K_mol_atoms": {"50 K": 6.1, "100 K": 12.6, "200 K": 19.7, "298 K": 22.3, "600 K": 24.2, "1000 K": 24.7}, "isochoric_specific_heat_at_298_K_J_per_g_K": 0.275, "mean_on_site_force_constant_N_per_m": {"Pr": 81, "Ru": 268, "P": 192}, "rms_displacement_along_one_axis_at_298_K_Å": {"Pr": 0.088, "Ru": 0.082, "P": 0.085}, "rms_displacement_along_one_axis_at_0_K_Å": {"Pr": 0.037, "Ru": 0.036, "P": 0.047}, "rms_displacement_by_axis_at_298_K_Å": {"Pr": {"c": 0.086, "perpendicular to c": 0.089}, "Ru": {"c": 0.12, "perpendicular to c": 0.054}, "P": {"c": 0.099, "perpendicular to c": 0.078}}}, "structure": {"cell": {"a": 4.025, "c": 10.658}, "sites": [["Pr", "2a", 0, 0, 0], ["Ru", "4d", 0, 0.5, 0.25], ["P", "4e", 0, 0, 0.3582]], "relaxed_in": "r²SCAN", "starting_structure": "a calculated one from the Materials Project"}, "ground_state": {"method": "r²SCAN", "program": "our DFT code", "energy_above_hull_meV_per_atom": 0, "magnetic_order_without_4f_moments": "none"}, "notes_on_the_results": {"notes": ["The zone's boundary is listed only where a wave doubles the cell. The softest mode there has 67% of its kinetic energy on Ru, 18% on Pr and 16% on P. Ru moves furthest."]}, "run_times": {"this_property": ["Our DFT code, r²SCAN single point (5 atoms, 1,152 k-points): 20 s on 4 vCPUs (Intel Xeon).", "Our DFT code, r²SCAN single point, 35 runs: from 16 s (10 atoms, 576 k-points) to 2.3 min (20 atoms, 288 k-points) on 16 vCPUs, summing to 37 min.", "phonopy, phonon spectrum and thermal properties from given force constants (5 atoms): 2 s on 4 vCPUs (AMD EPYC).", "phonopy, phonon density of states from given force constants (5 atoms): 2 s on 4 vCPUs (AMD EPYC).", "phonopy, phonon dispersion from given force constants (5 atoms): 2 s on 4 vCPUs (AMD EPYC).", "Together these used 10 vCPU-hours."]}}